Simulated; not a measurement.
{"formula": "Cs4NaPa3Se8", "space_group": "R-3m", "property": "relaxed structure and formation energy", "method": {"name": "r²SCAN+rVV10", "program": "dft", "known_error": "On compounds of Pa to Cm in our tests, with or without rVV10, it missed over 50 measured formation enthalpies by 0.07 to 0.08 eV per atom and 147 volumes by 2.2% on average. Its competing phases and elements may have used any of our builds. Put on one zero, their energies agreed within 0.13 meV per atom in nine of ten, but about one magnetic run in fifty ended in another state."}, "notes": ["A learned potential took the relaxation's first steps, and DFT finished it. No distortion of lower symmetry was looked for, except any that an order of spins or orbitals brings, so the crystal may be unstable against one.", "The values with spin–orbit coupling rest on a further run, with no atom moved and the spins started along c. All the others leave it out. With Pa to Cm we haven't tested the coupling's effect on the formation energy against measurement, and it can differ much between functionals and between programs.", "The hull is built from a list of measured and predicted phases of these elements, in the same method. Most of those were relaxed by a learned potential and then loosely by DFT, which in a few left the potential's cell as it was.", "In our tests the cohesive energies of Th to Cm missed by up to 1 eV per atom.", "A label such as Cs1 counts that element's sites, in the structure's order.", "The formation energy is relative to bcc Cs, bcc Na, tetragonal Pa and trigonal Se.", "Our list of phases has no other structure of this formula, so none was compared.", "Few compounds of Pa have been made, so a missing competing phase is likelier than usual.", "A partly filled 5f shell has several states in r²SCAN, and a calculation can end in one that is up to 0.1 eV per atom above the lowest, with another gap and another ranking of the magnetic orders.", "The moments on protactinium are the spins alone, without the orbital moment, which opposes the spin and is usually as large or larger. The real moments on protactinium, and their order, may be quite different, or they may vanish.", "Protactinium has no stable isotope, so this crystal is radioactive.", "r²SCAN+rVV10 can choose the wrong magnetic order, or give one to a crystal that really has none."], "caution": "Some of these results are doubtful; see the notes after them.", "structure": {"cell": {"a": 8.609, "c": 24.966}, "sites": [["Cs", "3a", 0, 0, 0], ["Cs", "9e", 0.5, 0, 0], ["Na", "3b", 0, 0, 0.5], ["Pa", "9d", 0.5, 0, 0.5], ["Se", "6c", 0, 0, 0.2305], ["Se", "18h", 0.1594, 0.8406, 0.104]], "relaxed_in": "r²SCAN+rVV10", "before_relaxation": {"source": "a calculated one from the Alexandria database", "space_group": "R-3m", "cell": {"a": 8.649, "c": 25.195}, "sites": [["Cs", "3a", 0, 0, 0], ["Cs", "9e", 0.5, 0, 0], ["Na", "3b", 0, 0, 0.5], ["Pa", "9d", 0.5, 0, 0.5], ["Se", "6c", 0, 0, 0.2291], ["Se", "18h", 0.1578, 0.8422, 0.1046]]}}, "values": {"formation_energy_eV_per_atom": -1.593, "energy_above_hull_meV_per_atom": 6, "cohesive_energy_eV_per_atom": 4.5, "band_gap_eV": 0.17, "density_g_per_cm3": 5.84, "volume_Å3_per_atom": 33.39, "magnetic_order": "antiferromagnetic", "kind_of_order_is_decided_in_this_method": true, "net_moment_μB_per_formula_unit": 0.0, "formation_energy_with_spin_orbit_eV_per_atom": -1.589, "band_gap_with_spin_orbit_eV": 0.12, "dimensions_of_bonding": 3, "is_polar": false, "nearest_neighbours_Å": {"Pa–Se": 2.89, "Na–Se": 3.03, "Cs–Se": 3.52}, "neighbours": {"Cs1": "6 Se at 3.52 Å", "Cs2": "6 Se (2 at 3.57 and 4 at 3.63 Å)", "Na": "6 Se at 3.03 Å [NaSe₆ octahedron, angles 84 to 96°]", "Pa": "6 Se (4 at 2.89 and 2 at 2.95 Å) [PaSe₆ octahedron, angles 85 to 95°]", "Se1": "3 Pa at 2.95 Å and 3 Cs at 3.57 Å", "Se2": "2 Pa at 2.89 Å, 1 Na at 3.03 Å and 3 Cs (1 at 3.52 and 2 at 3.63 Å)"}, "lowest_mixture_of_other_formulas": [{"formula": "Cs2PaSe3", "space_group": "C2/m", "share_of_atoms": 0.713, "formation_energy_eV_per_atom": -1.623, "structure_is_by_analogy": true}, {"formula": "Na2PaSe3", "space_group": "C2/m", "share_of_atoms": 0.188, "formation_energy_eV_per_atom": -1.581, "structure_is_from": "OQMD"}, {"formula": "CsPa3Se4", "space_group": "P6_3/mmc", "share_of_atoms": 0.1, "formation_energy_eV_per_atom": -1.463, "structure_is_by_analogy": true}], "energy_above_that_mixture_meV_per_atom": 6}, "notes_on_the_results": {"notes": ["Through its 6 Se, Na shares edges with 6 Pa. Through its 6 Se, Pa shares edges with 2 Na and 4 Pa. That count leaves out Cs.", "In its magnetic order, a distortion strains the crystal by up to 0.5% and shifts atoms by up to 0.05 Å, which is averaged out in the structure that is given. Before that averaging, 1/3 of Pa has 6 Se (2 at 2.90, 2 at 2.91 and 2 at 2.97 Å) and 2/3 has 6 Se at 2.87 to 2.96 Å.", "Whether the band gap is direct is left open, since the calculated cell, of 32 atoms, is nearly 8 copies of a smaller one, whose bands it folds together. r²SCAN puts the filled 5f levels of protactinium too high and the empty ones too low, so the real gap may be much wider than r²SCAN's.", "Spin–orbit coupling changes the gap by at most a third, and on average narrows the direct gaps by under a third of the least one, so the bands are taken not to be inverted by it. Its band edges weren't searched for again with spin–orbit coupling, so its gap with that may be too wide."]}, "run_times": {"relaxation_and_ground_state": ["The learned potential PET-MAD, first guess at the structure, which DFT may not use (16 atoms): 16 s on 4 vCPUs (AMD EPYC).", "r²SCAN+rVV10 single point, 2 runs (16 atoms): 25 s (4×4×4 k-mesh, light settings) and 37 s (25 k-points, spin-polarised) on 4 vCPUs (Intel Xeon).", "r²SCAN+rVV10 single point, 7 runs (spin-polarised): from 7 s (16 atoms, 4×4×4 k-mesh, light settings) to 5.8 min (32 atoms, 224 k-points) on 16 vCPUs, summing to 10 min.", "r²SCAN+rVV10 relaxation, 2 runs (spin-polarised, 5 steps): 46 s (16 atoms, 108 k-points) and 2.1 min (32 atoms, 48 k-points) on 16 vCPUs (Intel Xeon).", "r²SCAN+rVV10 single point with band energies, 3 runs (32 atoms, spin-polarised): from 87 s (12 k-points, bands at 10 k-points) to 9.5 min (224 k-points, bands at 70 k-points) on 16 vCPUs (Intel Xeon), summing to 20 min.", "r²SCAN+rVV10+SOC single point with band energies (32 atoms, 12 k-points, bands at 10 k-points): 4.9 min on 16 vCPUs (Intel Xeon).", "Together these used 10 vCPU-hours."]}}